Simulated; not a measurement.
{"formula": "Sb2AsSe2", "space_group": "C2/m", "property": "Seebeck coefficient against doping and temperature", "of": {"carriers": "holes"}, "method": {"name": "Boltzmann equation at a constant relaxation time, on HSE06's bands with spin–orbit coupling, as our own script fitted them to its levels and r²SCAN's", "program": "The DFT code and BoltzTraP2 26.3.1", "known_error": "In our tests on five undoped semimetals at 300 K, it had the wrong sign in two, and missed the measured coefficients by 8 to 79 μV/K, while it gave another, Fe₂VAl, a false gap of about 1 eV. In later tests with the DFT code on ScAs and WSi₂, whose bands overlap by over 1 eV, it had the right signs, and missed their small coefficients by up to 7 μV/K. In our tests on 16 doped crystals with gaps under 1 eV in r²SCAN, it missed 66 measured coefficients by 20 μV/K in the median, and nine in ten by under 70. Our checks add no k-points between the lines that a note describes, so a value can occasionally be off by several times what they show, above all where many bands cross near an edge, as in a supercell."}, "notes": ["The undoped values hang on the gap, and the coefficient above all on the assumption that electrons and holes have the same relaxation time. At 300 K they hold only for a perfect crystal, since a real one's defects can outnumber so few carriers.", "Each mass is that of one parabolic band with as many holes and the same conductivity or Seebeck coefficient. Those are of the holes alone, and count the undoped crystal's own among them.", "The values without an axis are for grains of all orientations side by side. In so low a symmetry the axes are the conductivity's principal ones, which are found anew at each doping and temperature.", "While one sign of carrier conducts, the coefficient depends on how the relaxation time changes with energy, and not on its length. The second set of values has scattering in proportion to the density of states, which in doped crystals missed measurements by more, nearly always falling short, and sometimes had the wrong sign.", "Doping only moves the Fermi level in the static crystal's bands, which is crude at 10²¹ per cm³. Phonon drag and polarons are left out, and whether the crystal can be so doped or so heated isn't calculated."], "caution": "Some of these results are doubtful; see the notes after them.", "values": {"net_doping_per_cm3": [1e+18, 1e+19, 1e+20, 1e+21], "seebeck_coefficient_microvolt_per_K": {"300 K": [362, 176, 58, 23], "600 K": [22, 250, 126, 52], "900 K": [-79, 104, 180, 82]}, "seebeck_coefficient_with_scattering_by_density_of_states_microvolt_per_K": {"300 K": [321, 135, 12, 2], "600 K": [50, 188, 42, 4], "900 K": [-38, 79, 77, 6]}, "seebeck_coefficient_by_axis_microvolt_per_K": {"best conducting": {"300 K": [350, 164, 51, 33], "600 K": [-199, 244, 111, 65], "900 K": [-258, -100, 164, 95]}, "second": {"300 K": [374, 186, 51, 14], "600 K": [305, 218, 160, 42], "900 K": [240, 257, 224, 76]}, "third": {"300 K": [377, 190, 76, 9], "600 K": [294, 297, 108, 31], "900 K": [231, 308, 146, 56]}}, "conductivity_over_relaxation_time_1e18_per_ohm_m_s": {"300 K": [0.083, 0.81, 6.5, 43], "600 K": [0.24, 0.75, 6.2, 41], "900 K": [1.1, 1.2, 5.8, 39]}, "conductivity_over_relaxation_time_by_axis_1e18_per_ohm_m_s": {"best conducting": {"300 K": [0.13, 1.2, 8.0, 65], "600 K": [0.39, 1.0, 7.5, 62], "900 K": [2.1, 1.6, 6.7, 59]}, "second": {"300 K": [0.067, 0.69, 5.8, 40], "600 K": [0.19, 0.68, 5.9, 38], "900 K": [0.65, 1.1, 6.0, 36]}, "third": {"300 K": [0.052, 0.52, 5.6, 23], "600 K": [0.12, 0.56, 5.2, 22], "900 K": [0.52, 0.82, 4.6, 21]}}, "undoped_seebeck_coefficient_microvolt_per_K": {"300 K": -191, "600 K": -122, "900 K": -101}, "undoped_seebeck_coefficient_with_scattering_by_density_of_states_microvolt_per_K": {"300 K": -142, "600 K": -65, "900 K": -53}, "undoped_seebeck_coefficient_by_axis_microvolt_per_K": {"best conducting": {"300 K": -442, "600 K": -303, "900 K": -268}, "second": {"300 K": 393, "600 K": 269, "900 K": 231}, "third": {"300 K": 210, "600 K": 199, "900 K": 214}}, "undoped_conductivity_over_relaxation_time_1e18_per_ohm_m_s": {"300 K": 0.0058, "600 K": 0.24, "900 K": 1.1}, "undoped_conductivity_over_relaxation_time_by_axis_1e18_per_ohm_m_s": {"best conducting": {"300 K": 0.012, "600 K": 0.48, "900 K": 2.2}, "second": {"300 K": 0.0037, "600 K": 0.15, "900 K": 0.62}, "third": {"300 K": 0.002, "600 K": 0.095, "900 K": 0.5}}, "undoped_carriers_of_each_sign_per_cm3": {"300 K": 2.6e+16, "600 K": 1.2e+18, "900 K": 6.4e+18}, "fermi_level_below_the_valence_band_top_eV": {"300 K": [-0.05, 0.03, 0.18, 0.49], "600 K": [-0.12, -0.02, 0.16, 0.48], "900 K": [-0.13, -0.08, 0.12, 0.45]}, "conductivity_mass_in_electron_masses": {"300 K": [0.34, 0.35, 0.44, 0.66], "600 K": [0.38, 0.39, 0.45, 0.69], "900 K": [0.44, 0.44, 0.49, 0.73]}, "seebeck_mass_in_electron_masses": {"300 K": [0.36, 0.36, 0.42, 0.76], "600 K": [0.39, 0.4, 0.52, 0.87], "900 K": [0.49, 0.5, 0.6, 0.95]}, "highest_power_factor_over_relaxation_time_1e10_W_per_m_K2_s": {"300 K": 5.1, "600 K": 15, "900 K": 28}, "doping_at_that_power_factor_per_cm3": {"300 K": 4e+20, "600 K": 4e+20, "900 K": 5e+20}, "seebeck_coefficient_at_that_power_factor_microvolt_per_K": {"300 K": 50, "600 K": 86, "900 K": 108}, "with_a_coefficient_of_at_least_100_microvolt_per_K": {"highest_power_factor_over_relaxation_time_1e10_W_per_m_K2_s": {"300 K": 2.6, "600 K": 14}, "doping_at_that_power_factor_per_cm3": {"300 K": 2e+19, "600 K": 3e+20}, "seebeck_coefficient_at_that_power_factor_microvolt_per_K": {"300 K": 143, "600 K": 100}}, "gap_of_these_bands_eV": 0.29}, "structure": {"cell": {"a": 11.144, "b": 4.035, "c": 12.978, "beta": 114.29}, "sites": [["Sb", "4i", 0.0875, 0, 0.3982], ["Sb", "4i", 0.288, 0, 0.837], ["As", "4i", 0.1145, 0, 0.0117], ["Se", "4i", 0.328, 0, 0.4207], ["Se", "4i", 0.4805, 0, 0.77]], "relaxed_in": "r²SCAN+rVV10", "starting_structure": "a calculated one, made by putting other elements into a structure from the Materials Project or the Crystallography Open Database and relaxing it with the learned potential PET-OMat"}, "ground_state": {"method": "r²SCAN+rVV10", "program": "dft", "energy_above_hull_meV_per_atom": 0, "magnetic_order": "none"}, "notes_on_the_results": {"notes": ["The bands are r²SCAN's, corrected by a fit to HSE06's own levels at 51 k-points. Near the edges the fit misses a point that is left out of it by about 7 meV, on average.", "The bands have a gap of 0.29 eV, against a gap of 0.12 eV in r²SCAN with spin–orbit coupling.", "Within 0.3 eV of their top, the valence bands have maxima at the zone-boundary point k = (1, 0, 0) (one valley). Here k is in the reciprocal axes of the conventional cell. Valleys with a barrier of under 15 meV between them count as one. Where two bands cross, the interpolation can make the crossing look like a valley.", "The sums count the calculated bands' states within 1.2 eV of the band edges, with BoltzTraP2's limit on the Fermi function's argument (fd._FD_XMAX) set to 60. For the second set, our script finds the mean squared velocity at each energy in bins of 0.005 meV, on up to eight randomly shifted k-meshes.", "BoltzTraP2 interpolated the bands from 1,179 k-points that symmetry leaves distinct, and misses further points near the edges by about 1 meV. The crystal's lattice planes lie up to 11.8 Å apart, so each k-point near a band edge was put on a line of 12 across the zone, at right angles to those planes. As a check, the sums were repeated with lines of half as many, and with a Fourier series that is smoother from one line to the next, and on a coarser mesh of the interpolated bands, each time with other random shifts. That changes the given tables of Seebeck coefficients and conductivities by 5% or less, with a coefficient's size taken as at least 86 μV/K and at most 500.", "The undoped crystal's own electrons and holes change the coefficient by 10 μV/K or more up to 10¹⁹ per cm³ at 600 K and up to 10¹⁹ at 900 K, and the second set's often at heavier doping and lower temperature too. Those values, of which some even have their sign reversed, hang on the gap, and on giving electrons and holes the same relaxation time.", "The highest power factor is sought among the dopings of 10¹⁷ to 10²¹ per cm³ that give the coefficient the carriers' own sign, and leave the Fermi level within 0.5 eV of the gap. At 300 and 600 K its coefficient is under 100 μV/K in size, so the carriers' own conduction of heat would leave a poor thermoelectric.", "The remaining notes are on the crystal's structure and ground state.", "In r²SCAN+rVV10, a gap as narrow as this crystal's is often half the real one, or less."]}, "run_times": {"this_property": ["r²SCAN single point, 2 runs (10 atoms): 8 s (36 k-points) and 34 s (180 k-points) on 4 vCPUs (Intel Xeon).", "r²SCAN single point with band energies, 4 runs (10 atoms, 108 k-points): from 13 s (bands at 29 k-points) to 46 s (bands at 10 k-points) on 4 vCPUs, summing to 1.8 min.", "r²SCAN+SOC single point with band energies, 18 runs (10 atoms, 100 k-points): from 16 s (bands at 10 k-points) to 3.5 min (bands at 88 k-points) on 16 vCPUs, summing to 21 min.", "Gaussian-process model of a hybrid's correction to the bands, 4 runs: 1 to 2 s each on 4 vCPUs (Intel Xeon), summing to 6 s.", "HSE06+SOC single point with band energies, 6 runs (10 atoms, 25 k-points, light settings): from 82 s (bands at 6 k-points) to 1.7 min (bands at 9 k-points) on 32 vCPUs (AMD EPYC), summing to 9.1 min.", "BoltzTraP2, band interpolation and Boltzmann transport, 4 runs (10 atoms, 8 bands): from 38 s to 75 s (both of those: 1,179 irreducible k-points) on 4 vCPUs (AMD EPYC), summing to 3.9 min.", "BoltzTraP2, band interpolation and search for valleys (10 atoms, 8 bands, 564 irreducible k-points): 24 s on 4 vCPUs (AMD EPYC).", "Together these used 11 vCPU-hours."]}}